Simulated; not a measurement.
{"formula": "C14H15NO3", "space_group": "P2_1", "property": "effective masses", "method": {"name": "r²SCAN+rVV10 without spin–orbit coupling or phonons, as the bare bands' conductivity masses, averaged over each edge's carriers at 300 K", "program": "The DFT code and BoltzTraP2 26.3.1"}, "notes": ["A carrier's mass is the harmonic mean over directions.", "The distance to the next band is the least at one k-point, among the states within 0.1 eV of the edge.", "A density-of-states mass gives the effective density of states at 300 K, and can lie under the conductivity mass where a band isn't parabolic.", "Coordinates of k are in the reciprocal axes of the conventional cell.", "The remaining notes are on the crystal's structure and ground state.", "In a crystal of molecules, the gap in r²SCAN+rVV10 was typically 35 to 45% narrower than by G₀W₀ in our tests."], "structure": {"cell": {"a": 7.696, "b": 5.723, "c": 13.669, "beta": 97.54}, "sites": [["C", "2a", 0.019, 0, 0.2695], ["C", "2a", 0.1761, 0.1294, 0.9615], ["C", "2a", 0.1847, 0.0674, 0.5783], ["C", "2a", 0.1937, 0.9035, 0.3156], ["C", "2a", 0.2124, 0.9777, 0.8873], ["C", "2a", 0.2277, 0.0733, 0.06], ["C", "2a", 0.2488, 0.9912, 0.4192], ["C", "2a", 0.256, 0.5883, 0.2225], ["C", "2a", 0.2998, 0.7685, 0.9123], ["C", "2a", 0.3159, 0.8656, 0.0857], ["C", "2a", 0.3512, 0.7132, 0.011], ["C", "2a", 0.3693, 0.7954, 0.192], ["C", "2a", 0.4122, 0.0816, 0.4281], ["C", "2a", 0.4784, 0.0507, 0.3337], ["H", "2a", 0.0118, 0.4385, 0.8062], ["H", "2a", 0.0241, 0.1907, 0.2683], ["H", "2a", 0.0852, 0.449, 0.6884], ["H", "2a", 0.0699, 1.052, 0.6164], ["H", "2a", 0.1084, 0.2934, 0.944], ["H", "2a", 0.1736, 1.0216, 0.8103], ["H", "2a", 0.1434, 0.5594, 0.166], ["H", "2a", 0.2208, 0.2506, 0.5718], ["H", "2a", 0.1994, 0.1922, 0.1173], ["H", "2a", 0.2932, 0.9654, 0.6162], ["H", "2a", 0.3294, 0.651, 0.8544], ["H", "2a", 0.3305, 0.4266, 0.2347], ["H", "2a", 0.4207, 0.551, 0.0298], ["H", "2a", 0.4893, 0.1555, 0.4923], ["H", "2a", 0.5086, 0.7497, 0.2024], ["O", "2a", 0.1333, 0.9713, 0.4814], ["O", "2a", 0.1986, 0.6533, 0.314], ["O", "2a", 0.3728, 0.5831, 0.6859], ["N", "2a", 0.3402, 0.973, 0.2645]], "relaxed_in": "r²SCAN+rVV10", "starting_structure": "a measured one from the Crystallography Open Database"}, "values": {"electron_mass_mₑ": 11, "electron_masses_by_direction_mₑ": {"along b": 7.9, "at 5° from the normal to the ab plane": 9.7, "at 5° from a": 20}, "electron_density_of_states_mass_mₑ": 6.4, "effective_density_of_conduction_states_at_300_K_per_cm3": 4.1e+20, "conduction_bottom_at": "zone-boundary point k = (0.5, 0, −0.5)", "distance_to_the_next_conduction_band_eV": 0.03, "hole_mass_mₑ": 12, "hole_masses_by_direction_mₑ": {"along b": 9.1, "at 20° from a": 12, "at 20° from the normal to the ab plane": 17}, "hole_density_of_states_mass_mₑ": 6.6, "effective_density_of_valence_states_at_300_K_per_cm3": 4.3e+20, "valence_top_at": "zone-boundary point k = (0, 0, 0.5)", "distance_to_the_next_valence_band_eV": 0.06}, "ground_state": {"method": "r²SCAN+rVV10", "program": "dft", "energy_above_hull_meV_per_atom": 213, "magnetic_order": "none"}, "notes_on_the_results": {"notes": ["The remaining notes are on the crystal's structure and ground state.", "Its volume ends 5% smaller than in the measured structure from which it began. The calculation leaves out thermal and zero-point expansion."], "on_the_method": {"known_error": "We have no test on crystals of molecules or on bands as narrow as its electrons' and holes', whose masses depend strongly on the functional, and whose real carriers often hop as small polarons."}}, "run_times": {"this_property": ["r²SCAN+rVV10 single point with band energies, 5 runs (66 atoms, 18 k-points): from 39 s (bands at 32 k-points) to 5.5 min (bands at 320 k-points) on 16 vCPUs, summing to 10 min.", "BoltzTraP2, band interpolation and Boltzmann transport (66 atoms, 9 bands, 141 irreducible k-points): 3 s on 4 vCPUs (AMD EPYC).", "Together these used 2.7 vCPU-hours."]}}